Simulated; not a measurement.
{"formula": "AlTaVO6", "space_group": "P4_2nm", "property": "band gap and magnetic moments under pressure", "method": {"name": "r²SCAN+U (U = 1 eV on V), from cells of slightly less and more volume with the shape and atoms relaxed, at 0 K", "program": "dft", "known_error": "In our tests of r²SCAN on nine mostly stiff crystals without moments, the gap's dE/d ln V was on average 1.0 eV from the measured one and its dE/dP 7 meV per GPa, though a soft crystal's error per GPa can be many times that, and those tests say nothing of a magnet's slopes."}, "notes": ["The slopes leave out spin–orbit coupling, which can change them.", "The remaining notes are on the crystal's structure and ground state.", "r²SCAN+U can choose the wrong magnetic order, or give one to a crystal that really has none.", "A U can give moments to a compound with one d electron that really has none, as it does the metal SrVO₃, and VO₂, whose ions really pair."], "caution": "Some of these results are doubtful; see the notes after them.", "values": {"gap_slope_with_pressure_meV_per_GPa": 0.0, "gap_slope_with_log_volume_eV": 0.0, "least_direct_gap_slope_with_log_volume_eV": 0.01, "log_moment_slope_with_log_volume": 0.46, "hydrostatic_bulk_modulus_GPa": 247}, "structure": {"cell": {"a": 4.528, "c": 8.878}, "sites": [["Al", "2a", 0, 0, 0], ["Ta", "2a", 0, 0, 0.3383], ["V", "2a", 0, 0, 0.67], ["O", "4c", 0.1907, 0.1907, 0.8363], ["O", "4c", 0.2019, 0.2019, 0.1619], ["O", "4c", 0.2039, 0.2039, 0.4996]], "relaxed_in": "r²SCAN+U (U = 1 eV on V)", "starting_structure": "a calculated one from the Alexandria database"}, "ground_state": {"method": "r²SCAN+U", "program": "dft", "energy_above_hull_meV_per_atom": 24, "band_gap_eV": 1.54, "band_gap_with_spin_orbit_eV": 1.53, "magnetic_order": "antiferromagnetic"}, "notes_on_the_results": {"notes": ["With 2% less and more volume (steps of 0.02 in ln V), and the shape and atoms relaxed, in the same magnetic order, the pressure changes by +5.17 and −4.73 GPa, which is a bulk modulus of 247 GPa. Each 1% of volume changes a by 0.37% and c by 0.27%.", "The r²SCAN+U gap changes by −1 meV when squeezed and by −1 meV when stretched, so dE/d ln V is 0.00 eV and dE/dP is 0.0 meV per GPa. The two sides differ, so that slope is rough.", "The least direct gap changes by −1 meV when squeezed and by −1 meV when stretched, so its dE/d ln V is 0.01 eV and its dE/dP is 0.0 meV per GPa. The two sides differ, so that slope is rough.", "The integral of the spin density's size, which is 0.14 μB per atom, changes by −0.89% when squeezed and by +0.96% when stretched, so d ln m/d ln V is 0.46.", "Its elastic constants didn't settle whether the structure is mechanically stable, and these results are for it with its symmetry kept.", "A slope of under 1 eV in the volume is within the method's error, so even its sign is unsure."]}, "run_times": {"this_property": ["r²SCAN+U relaxation in a fixed cell, 5 runs (18 atoms, 192 k-points, spin-polarised): from 18 s (1 step) to 39 s (5 steps) on 16 vCPUs (AMD EPYC), summing to 2.6 min.", "r²SCAN+U single point with band energies, 3 runs (18 atoms, 192 k-points, bands at 45 k-points, spin-polarised): 18 to 19 s each on 16 vCPUs (AMD EPYC), summing to 56 s.", "Together these used 57 vCPU-minutes."]}}